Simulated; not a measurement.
{"formula": "LiDySe2", "space_group": "R-3m", "property": "orbital make-up of the electronic states", "method": {"name": "r²SCAN, with Löwdin's projections of the states", "program": "our DFT code", "known_error": "In our tests on 61 crystals, our DFT code and VASP agreed within 0.05 eV on a centre and 1 point on a share nine times in ten, but another choice of orbitals often changes a share by 10 to 60% of itself, and typically moves a centre by 0.1 eV, or by 0.3 for an early metal's d and 0.7 for a metal's p."}, "notes": ["Our DFT code projects the states on free atoms' orbitals, made orthogonal by Löwdin's method, and our own script averages over energy, so counts and shares are approximate.", "A shell's centre is the mean energy of the middle 80% of its filled states, over all its element's atoms, and its marks are the means around their 10% and 90% points. Its count includes its share of the bonds, so a formally empty shell has one too.", "Energies are from the valence-band top, and states are counted down to −17 eV. A shell may have gaps between its marks, so its centre is a mean and needn't be a level. Weight in a distant band can pull a mark far out, and the centre too.", "The shares of the highest filled and the lowest empty state are means over any states that are degenerate with them. Those within 0.3 eV can differ, since a flatter band nearby can outweigh that state.", "The rest of the states lies in shells that aren't named, such as most elements' outer s, or in no orbital, as between the atoms. Most metals' empty p shells aren't projected on, so their neighbours' counts and shares take in part of that weight.", "The d shell of Dy is wide enough to take in part of the neighbours' states, so its weight in the filled states can be too high.", "These states are calculated without spin–orbit coupling, which would split Se 4p.", "The remaining notes are on the crystal's structure and ground state.", "Dy is calculated as trivalent, with its 4f electrons held in the core, so their moment and levels are left out. Its PAW file is pslibrary's, regenerated with an added f projector that was set by agreement with VASP.", "The gap in r²SCAN is typically 20 to 30% too narrow, by our tests."], "caution": "The crystal's structure or ground state is in some doubt; see the notes after the results.", "values": {"filled_shells": {"Dy 5d": {"electrons_per_atom": 1.8, "centre_eV": null, "lower_mark_eV": null, "upper_mark_eV": -1.2}, "Se 4p": {"electrons_per_atom": 4.9, "centre_eV": -1.89, "lower_mark_eV": -3.2, "upper_mark_eV": -0.7}}, "shares_within_0.3_eV_of_the_valence_band_top_percent": {"Se 4p": 96, "Dy 5d": 2, "the rest": 2}, "shares_within_0.3_eV_of_the_conduction_band_bottom_percent": {"Dy 5d": 82, "Se 4p": 10, "the rest": 8}, "shares_of_the_highest_filled_state_percent": {"Se 4p": 98, "the rest": 2}, "shares_of_the_lowest_empty_state_percent": {"Dy 5d": 84, "Se 4p": 8, "the rest": 8}}, "structure": {"cell": {"a": 4.054, "c": 19.463}, "sites": [["Li", "3a", 0, 0, 0], ["Dy", "3b", 0, 0, 0.5], ["Se", "6c", 0, 0, 0.2504]], "relaxed_in": "r²SCAN", "starting_structure": "a calculated one from the Materials Project"}, "ground_state": {"method": "r²SCAN", "program": "our DFT code", "energy_above_hull_meV_per_atom": 0, "magnetic_order_without_4f_moments": "none"}, "notes_on_the_results": {"notes": ["Part of Dy 5d lies far down, among the s bands, which pull its lower mark down to −11.0 eV, and can pull its centre too, which comes out at −3.01 eV, so neither is given as a value.", "The remaining notes are on the crystal's structure and ground state.", "Learned potentials relaxed some other structures of this formula and put them higher, and DFT didn't calculate them, so one may still be lower."]}, "run_times": {"this_property": ["Our DFT code, r²SCAN single point with density of states (4 atoms, 7×7×7 k-mesh, 16×16×16 k-mesh for the density of states): 21 s on 4 vCPUs (AMD EPYC)."]}}